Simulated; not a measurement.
{"material": "amorphous SiO₂/largely crystalline HfO₂ with an oxide layer of 75% P and 25% Ti", "family": "dipole layers between amorphous silica and largely crystalline hafnia", "design": {"dopant": "P", "codopant": "Ti", "share": 25}, "added_cations_1e14_per_cm2": {"P": 5.44, "Ti": 1.81}, "method": "Learned potentials made this structure. NEP89 quenched the two films, and PET-MAD relaxed them, and then, with every mass set to 25 u, melted the middle of the stack at 5000 K, held it at 3200 K for 4.5 ps, cooled it to 1400 K in 9 ps and then to 100 K, and relaxed it. r²SCAN at 500 eV (PAW, Γ point, dipole correction) then relaxed it for up to 12 steps, towards 0.12 eV/Å. Atoms tagged 0 stayed where the potentials put them, and those tagged 2 moved as one body. The undoped stacks' and crystalline oxides' values were calculated beforehand in the DFT code, with the same PAW files. A threshold shift is the vacuum step of a blank, which is the same stack with a layer of HfO₂, less this stack's. Each film's order is measured by the strongest Bragg peak of its outermost 12 cations, which is 1 in a perfect crystal. With only that many atoms, even a glass has a sizeable peak by chance. They are mostly atoms that are held during the melt, so either film can be less ordered nearer the layer. A cell counts only if a chain of bonds to oxygen joins the silica to the hafnia. By our own rule, a bond is within 1.25 times the sum of two covalent radii, or 3.1 Å for Ag, Cd, Hg, Tl, Pb, Bi and Po. This test wasn't applied to the blank's cells, or to those of the check against measurements. In trials with P alone, no chain of bonds joined the silica to the hafnia in 3 of 16 cells. The shift of such a cell is that of two separate faces with the oxide between them, and not of a bonded gate stack.", "check_against_measurements": "This method missed its check: for six elements, differences between mean shifts were 0.32 V off, where 0.25 was allowed and predicting no change gives 0.44. That supports a large change's direction, and not its size. The other quantities are unchecked. No measured shift was compared for P. Measured with Ti alone, in other stacks: about +0.25 V for 1 nm of its oxide (Maeng et al., Applied Physics Letters 96, 082905, 2010).", "limits": "There is no silicon channel, gate metal or fixed charge, and the layer was put at the interface by hand. The potentials have no explicit long-range electrostatics. PET-MAD's energies favour large dipoles more than r²SCAN's do, so it probably exaggerates differences between layers. The slab's free faces can set its gap. The melt's height is fixed by an assumed volume for each oxide, which the added thickness mostly repeats.", "zero_of_the_shifts": "The blank only adds HfO₂ to HfO₂, which should shift nothing, yet its vacuum step lies 0.26 ± 0.05 V from that of the stack with no layer, for an unknown cause. So the zero of these shifts is unsure by about that much, and those from the blank were mostly more negative than the measured ones.", "threshold_shift_of_all_cells_V": {"mean": -0.419, "standard_error": 0.09, "cells": 112, "mean_from_the_stack_with_no_layer": -0.178}, "r2SCAN": {"vacuum_step_hafnia_less_silica_eV": -0.672, "slab_gap_eV": 2.721, "highest_filled_state_shares": {"O": 0.95, "Si": 0.0, "Hf": 0.05, "Ti": 0.0, "P": 0.0}, "lowest_empty_state_shares": {"O": 0.2, "Si": 0.0, "Hf": 0.02, "Ti": 0.77, "P": 0.01}, "threshold_shift_V": -0.473, "largest_force_left_eV_per_angstrom": 0.116, "dopants": {"P": {"effective_coordination_number": 3.91, "oxygen_bond_angstrom": 1.537, "share_of_its_oxygens_on_Si": 0.13, "share_of_its_oxygens_on_Hf": 0.65}, "Ti": {"effective_coordination_number": 3.95, "oxygen_bond_angstrom": 1.845, "share_of_its_oxygens_on_Si": 0.0, "share_of_its_oxygens_on_Hf": 0.67}}, "strongest_Bragg_peak_of_the_outermost": {"Hf": 1.0, "Si": 0.61}, "fewest_bonds_to_cut_to_part_the_films": 2, "Si_O_Si_bridges": 46, "oxygens_on_one_Si": 4, "O_O_bonds": 0}, "structure_from_the_learned_potentials": {"cell_angstrom": [10.5, 10.5, 30.0], "elements": "O O O O O O O O O Si O O Si Si O Si Si Si O O O O O O O Si O O O O O Si O O O O O O O O O O Si Si Si O Si O O O Si O O O Si Si O O Si Si Si O Si O Si Si O O Si O Si Si O Hf O O Hf Hf Hf O O Hf Hf O O O O Hf O O O O Hf Hf Hf Hf Hf O O O O Hf Hf O O O Hf O Hf O O O Hf Hf O O Hf O O Hf O Hf O O O Hf Hf O O O O O O Hf O O O O O O O O O O O O Ti Ti O O O P P O O O O P O P O O O O O P O P O O O", "tags": "011011101101010001010010001001110010000111001101111111010001000001001111211122121221111211221111112221122222122211212222221212211111221222121111111111111111111111111111111", "positions_angstrom": [[2.528, 2.356, 7.79], [2.734, 7.915, 11.102], [9.568, 0.766, 10.369], [9.384, 2.866, 5.517], [2.686, 2.367, 12.476], [1.358, 4.65, 11.956], [4.602, 10.486, 16.343], [5.701, 1.542, 8.176], [4.104, 1.937, 10.325], [1.628, 7.853, 9.922], [9.777, 0.232, 5.787], [0.676, 6.62, 10.409], [1.121, 2.605, 8.564], [9.277, 1.92, 11.455], [4.651, 5.591, 5.248], [5.046, 5.304, 8.402], [5.757, 1.38, 6.563], [9.9, 9.772, 9.841], [10.267, 6.33, 7.603], [8.091, 1.672, 12.535], [6.161, 8.542, 7.905], [0.676, 4.146, 8.408], [5.074, 8.243, 12.32], [8.3, 8.687, 6.236], [2.06, 7.514, 8.388], [2.782, 2.344, 6.172], [3.426, 10.371, 11.914], [6.246, 7.569, 5.462], [6.214, 5.723, 7.37], [9.354, 8.85, 11.086], [0.967, 9.338, 9.836], [0.318, 5.925, 11.832], [2.756, 3.814, 5.484], [6.211, 10.37, 6.088], [6.642, 1.83, 10.474], [10.495, 1.789, 7.723], [9.468, 9.701, 8.242], [2.093, 6.323, 6.078], [4.251, 1.66, 5.95], [4.612, 9.179, 9.886], [1.384, 2.49, 10.162], [6.836, 7.916, 10.375], [6.706, 8.83, 6.408], [8.045, 3.649, 6.104], [3.948, 8.945, 11.358], [2.25, 7.31, 16.528], [3.29, 5.213, 6.066], [7.803, 7.781, 12.814], [0.072, 2.302, 12.32], [4.829, 6.622, 9.3], [3.871, 1.43, 11.845], [5.434, 3.954, 9.211], [6.804, 10.065, 11.892], [0.038, 7.19, 12.836], [1.117, 7.121, 7.117], [6.669, 1.157, 11.945], [1.428, 1.684, 5.523], [7.371, 4.934, 5.276], [9.78, 4.975, 8.369], [1.386, 3.023, 11.715], [6.162, 5.963, 5.765], [6.855, 2.518, 6.127], [9.676, 9.382, 6.671], [8.59, 4.231, 7.544], [10.389, 1.69, 6.091], [5.627, 8.04, 9.311], [3.717, 4.89, 7.596], [0.492, 8.458, 6.426], [6.651, 8.453, 11.897], [8.906, 5.473, 9.659], [5.451, 2.372, 9.52], [9.351, 8.348, 12.663], [3.564, 9.087, 24.752], [3.499, 4.144, 19.204], [7.204, 3.67, 17.644], [0.17, 7.27, 17.905], [1.815, 2.686, 24.322], [1.815, 7.935, 24.32], [10.125, 3.368, 16.073], [7.066, 6.646, 24.689], [5.317, 5.379, 18.921], [3.564, 5.271, 23.222], [5.315, 7.934, 24.32], [4.321, 7.713, 18.809], [8.719, 9.963, 17.721], [0.805, 5.174, 16.602], [3.639, 8.007, 21.128], [0.068, 0.022, 23.221], [6.816, 7.786, 20.049], [0.088, 6.009, 21.02], [0.062, 3.837, 24.746], [5.314, 9.402, 22.932], [5.528, 1.327, 20.657], [7.34, 9.537, 19.266], [2.594, 9.371, 16.112], [3.506, 9.464, 19.668], [8.706, 6.714, 20.558], [4.748, 8.239, 15.644], [0.066, 6.647, 24.688], [3.566, 1.397, 24.694], [1.815, 4.15, 22.93], [9.093, 10.208, 15.643], [5.143, 6.878, 17.227], [8.817, 9.405, 22.928], [1.817, 1.424, 22.74], [8.818, 6.676, 22.734], [8.815, 2.684, 24.315], [0.066, 9.089, 24.746], [0.144, 9.32, 18.43], [7.062, 3.835, 24.741], [5.312, 1.422, 22.734], [7.066, 1.395, 24.685], [1.864, 6.86, 20.657], [5.165, 6.752, 20.589], [5.315, 6.673, 22.737], [1.474, 8.671, 19.941], [5.313, 2.685, 24.315], [8.814, 4.154, 22.927], [8.82, 1.426, 22.732], [0.064, 5.27, 23.22], [1.817, 6.672, 22.737], [7.065, 0.019, 23.219], [5.384, 10.393, 19.182], [3.565, 3.838, 24.748], [4.5, 2.954, 20.212], [7.064, 5.271, 23.22], [3.565, 0.02, 23.226], [9.206, 8.57, 19.808], [7.095, 2.694, 20.208], [3.704, 0.307, 21.09], [4.201, 3.364, 17.381], [3.439, 5.428, 20.899], [1.818, 9.399, 22.928], [8.816, 7.937, 24.317], [0.441, 9.552, 16.357], [3.565, 6.646, 24.692], [0.065, 1.396, 24.692], [5.312, 4.152, 22.926], [8.554, 5.285, 19.243], [7.065, 9.087, 24.745], [7.148, 0.039, 21.012], [6.877, 5.981, 16.644], [6.9, 5.489, 21.104], [0.941, 3.116, 14.602], [2.449, 9.846, 17.955], [8.457, 4.394, 15.566], [7.052, 4.281, 19.507], [2.242, 2.082, 15.141], [9.336, 1.597, 15.639], [10.11, 2.987, 18.08], [6.993, 4.775, 11.28], [4.485, 3.969, 16.017], [0.862, 2.163, 18.384], [0.505, 0.819, 18.976], [3.766, 3.184, 14.944], [4.173, 5.458, 16.088], [2.103, 5.899, 18.646], [8.389, 4.668, 10.902], [1.852, 2.939, 19.232], [1.295, 6.394, 17.358], [6.003, 3.872, 15.536], [9.535, 9.452, 13.816], [2.318, 0.349, 14.775], [5.275, 1.579, 12.677], [1.511, 2.059, 16.922], [7.196, 4.51, 16.395], [8.932, 3.232, 10.52], [5.695, 9.455, 16.126], [6.3, 8.706, 17.387], [6.913, 9.889, 15.321], [9.371, 5.168, 12.01]]}, "structure_after_r2SCAN": {"cell_angstrom": [10.5, 10.5, 30.0], "elements": "O O O O O O O O O Si O O Si Si O Si Si Si O O O O O O O Si O O O O O Si O O O O O O O O O O Si Si Si O Si O O O Si O O O Si Si O O Si Si Si O Si O Si Si O O Si O Si Si O Hf O O Hf Hf Hf O O Hf Hf O O O O Hf O O O O Hf Hf Hf Hf Hf O O O O Hf Hf O O O Hf O Hf O O O Hf Hf O O Hf O O Hf O Hf O O O Hf Hf O O O O O O Hf O O O O O O O O O O O O Ti Ti O O O P P O O O O P O P O O O O O P O P O O O", "tags": "011011101101010001010010001001110010000111001101111111010001000001001111211122121221111211221111112221122222122211212222221212211111221222121111111111111111111111111111111", "positions_angstrom": [[2.528, 2.356, 7.79], [2.767, 7.935, 11.095], [9.631, 0.777, 10.372], [9.384, 2.866, 5.517], [2.798, 2.442, 12.431], [1.379, 4.673, 11.897], [5.1, 10.824, 16.166], [5.701, 1.542, 8.176], [4.158, 1.913, 10.304], [1.653, 7.874, 9.919], [9.777, 0.232, 5.787], [0.688, 6.651, 10.393], [1.121, 2.605, 8.564], [9.366, 1.92, 11.478], [4.651, 5.591, 5.248], [5.046, 5.304, 8.402], [5.757, 1.38, 6.563], [9.941, 9.785, 9.825], [10.267, 6.33, 7.603], [8.155, 1.677, 12.526], [6.161, 8.542, 7.905], [0.676, 4.146, 8.408], [5.131, 8.3, 12.315], [8.3, 8.687, 6.236], [2.06, 7.514, 8.388], [2.782, 2.344, 6.172], [3.441, 10.385, 11.883], [6.246, 7.569, 5.462], [6.214, 5.723, 7.37], [9.388, 8.832, 11.031], [1.012, 9.369, 9.815], [0.352, 5.958, 11.821], [2.756, 3.814, 5.484], [6.211, 10.37, 6.088], [6.707, 1.896, 10.456], [10.495, 1.789, 7.723], [9.468, 9.701, 8.242], [2.093, 6.323, 6.078], [4.251, 1.66, 5.95], [4.656, 9.181, 9.88], [1.414, 2.492, 10.159], [6.861, 7.876, 10.384], [6.706, 8.83, 6.408], [8.045, 3.649, 6.104], [3.988, 8.962, 11.345], [2.785, 7.626, 16.267], [3.29, 5.213, 6.066], [7.882, 7.893, 12.838], [0.17, 2.279, 12.347], [4.835, 6.623, 9.299], [3.931, 1.43, 11.825], [5.451, 3.967, 9.211], [6.872, 10.096, 11.774], [0.102, 7.224, 12.824], [1.117, 7.121, 7.117], [6.739, 1.182, 11.908], [1.428, 1.684, 5.523], [7.371, 4.934, 5.276], [9.78, 4.975, 8.369], [1.448, 3.044, 11.709], [6.162, 5.963, 5.765], [6.855, 2.518, 6.127], [9.676, 9.382, 6.671], [8.59, 4.231, 7.544], [10.389, 1.69, 6.091], [5.656, 8.027, 9.317], [3.717, 4.89, 7.596], [0.492, 8.458, 6.426], [6.716, 8.491, 11.884], [8.916, 5.467, 9.662], [5.491, 2.387, 9.512], [9.447, 8.412, 12.63], [4.187, 9.418, 24.476], [4.081, 4.468, 18.93], [7.787, 3.998, 17.316], [0.742, 7.597, 17.695], [2.438, 3.017, 24.046], [2.438, 8.266, 24.043], [10.591, 3.698, 15.918], [7.69, 6.977, 24.412], [5.918, 5.713, 18.616], [4.187, 5.602, 22.945], [5.938, 8.265, 24.044], [4.886, 8.036, 18.552], [9.274, 10.282, 17.492], [1.307, 5.509, 16.363], [4.257, 8.345, 20.874], [0.692, 0.352, 22.945], [7.405, 8.104, 19.78], [0.696, 6.334, 20.731], [0.686, 4.167, 24.469], [5.937, 9.732, 22.656], [6.137, 1.663, 20.384], [7.912, 9.856, 19.022], [3.118, 9.694, 15.884], [4.09, 9.79, 19.425], [9.313, 7.029, 20.277], [5.278, 8.603, 15.394], [0.689, 6.978, 24.412], [4.189, 1.727, 24.418], [2.439, 4.481, 22.654], [9.586, 10.521, 15.466], [5.7, 7.212, 16.961], [9.44, 9.736, 22.652], [2.44, 1.755, 22.464], [9.441, 7.007, 22.458], [9.438, 3.015, 24.038], [0.689, 9.419, 24.47], [0.722, 9.646, 18.207], [7.685, 4.166, 24.465], [5.935, 1.753, 22.458], [7.689, 1.726, 24.409], [2.465, 7.184, 20.392], [5.765, 7.07, 20.324], [5.938, 7.004, 22.46], [2.068, 8.999, 19.716], [5.936, 3.016, 24.039], [9.437, 4.484, 22.651], [9.444, 1.756, 22.456], [0.688, 5.601, 22.944], [2.441, 7.003, 22.46], [7.688, 0.35, 22.943], [5.978, 10.734, 18.916], [4.188, 4.168, 24.471], [5.122, 3.291, 19.902], [7.687, 5.601, 22.943], [4.188, 0.35, 22.949], [9.794, 8.894, 19.568], [7.714, 3.021, 19.893], [4.317, 0.649, 20.818], [4.699, 3.708, 17.067], [4.052, 5.754, 20.613], [2.441, 9.73, 22.652], [9.439, 8.268, 24.04], [0.966, 9.87, 16.12], [4.188, 6.976, 24.415], [0.688, 1.726, 24.415], [5.936, 4.482, 22.649], [9.129, 5.645, 18.919], [7.689, 9.417, 24.469], [7.749, 0.373, 20.745], [7.409, 6.304, 16.304], [7.511, 5.797, 20.814], [1.363, 3.447, 14.425], [2.977, 10.15, 17.72], [8.967, 4.696, 15.214], [7.641, 4.615, 19.207], [2.716, 2.45, 14.932], [9.846, 1.911, 15.48], [10.639, 3.325, 17.931], [7.038, 4.736, 11.301], [4.986, 4.331, 15.709], [1.408, 2.513, 18.194], [1.073, 1.155, 18.769], [4.209, 3.597, 14.64], [4.718, 5.824, 15.799], [2.694, 6.209, 18.364], [8.435, 4.668, 10.923], [2.422, 3.283, 19.021], [1.844, 6.714, 17.111], [6.502, 4.186, 15.236], [9.775, 9.578, 13.675], [2.816, 0.715, 14.598], [5.336, 1.552, 12.65], [2.025, 2.422, 16.72], [7.717, 4.832, 16.062], [9.038, 3.252, 10.567], [6.201, 9.812, 15.918], [6.85, 9.025, 17.133], [7.396, 10.296, 15.12], [9.394, 5.232, 12.013]]}, "notes_on_the_results": {"note": "This is one small cell. Its step scatters from cell to cell by 0.6 to 1.2 V, depending on the layer, so only the mean of many is a prediction. A state's shares are as the DFT code divides it among the atoms, and another division would give other shares. In 32 of the 112 cells in the mean, cutting 3 bonds or fewer would part the two films. The other 80 have a mean shift of −0.44 ± 0.11 V."}, "run_times": ["melt and quench of 2 cells with the learned potential PET-MAD, 64 runs (171 atoms): 2,286 to 6,537 s each on 4 vCPUs (AMD EPYC, Intel Xeon).", "r²SCAN relaxation, 127 runs (171 atoms): 95 to 1,172 s each on 16 vCPUs (AMD EPYC, Intel Xeon).", "HSE06 single point, 3 runs (171 atoms): 509 to 821 s each on 16 vCPUs (AMD EPYC, Intel Xeon)."]}